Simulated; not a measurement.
{"formula": "Sr2BiGaO6", "space_group": "P2_1/c", "property": "band gap", "method": {"name": "HSE06, without phonons or spin–orbit coupling, but for the values that name the coupling", "program": "dft", "known_error": "In our tests on 31 oxides and halides of Zn, Cd, Ga, In, Ge, Sn or Sb, HSE06's gap was nearly always narrower than the measured one, by 0.55 eV on average."}, "notes": ["The change that spin–orbit coupling makes to the gap is from HSE06 made self-consistent with it.", "Coordinates of k are in the reciprocal axes of the conventional cell."], "values": {"band_gap_eV": 1.97, "gap_type": "indirect", "valence_top_at": "zone-boundary point k = (0.5, 0.5, −0.5)", "conduction_bottom_at": "Γ", "least_direct_gap_eV": 2.0, "least_direct_gap_at": "Γ", "band_gap_with_spin_orbit_eV": 2.0, "gap_type_with_spin_orbit": "indirect, but nearly direct", "least_direct_gap_with_spin_orbit_eV": 2.02}, "structure": {"cell": {"a": 5.698, "b": 5.69, "c": 9.844, "beta": 125.22}, "sites": [["Sr", "4e", 0.2564, 0.0274, 0.751], ["Bi", "2a", 0, 0, 0], ["Ga", "2d", 0.5, 0, 0.5], ["O", "4e", 0.1913, 0.0117, 0.2568], ["O", "4e", 0.2587, 0.7118, 0.0343], ["O", "4e", 0.3237, 0.2245, 0.0347]], "relaxed_in": "r²SCAN", "starting_structure": "a calculated one from the Alexandria database"}, "ground_state": {"method": "r²SCAN", "program": "dft", "energy_above_hull_meV_per_atom": 16, "band_gap_eV": 1.22, "band_gap_with_spin_orbit_eV": 1.24, "magnetic_order": "none"}, "run_times": {"this_property": ["HSE06 single point with band energies, 2 runs (20 atoms): 13 s (18 k-points, bands at 1 k-point) and 38 s (75 k-points, bands at 7 k-points) on 16 vCPUs (AMD EPYC).", "HSE06+SOC single point with band energies (20 atoms, 18 k-points, bands at 1 k-point): 52 s on 32 vCPUs (AMD EPYC).", "Together these used 41 vCPU-minutes."]}}